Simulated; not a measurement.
{"formula": "LaNiCuGa", "space_group": "R3m", "property": "Bader charges", "method": {"name": "r²SCAN, with Bader's analysis of the density", "program": "our DFT code", "known_error": "In our tests on over 100 crystals, our DFT code's and VASP's mean charges of an element differed by 0.01 e in the median, and by about 0.3 e at most, in perchlorates, where our DFT code's match a calculation with all the electrons."}, "notes": ["A Bader charge is not an oxidation state: in a salt it's usually smaller, and in an alloy it also counts how the atoms share the space.", "Our own script averages the atoms' charges, and gives any maximum of the density on a bond between two like atoms of a non-metal or metalloid to those atoms.", "Electrons between the atoms, as in an electride, count as an atom's unless the density has a maximum there."], "structure": {"cell": {"a": 4.219, "c": 14.728}, "sites": [["La", "3a", 0, 0, 0], ["Ni", "3a", 0, 0, 0.1905], ["Cu", "3a", 0, 0, 0.8035], ["Ga", "3a", 0, 0, 0.5126]], "relaxed_in": "r²SCAN", "starting_structure": "a calculated one from the Alexandria database"}, "values": {"mean_charges_e": {"La": 1.39, "Ni": -0.66, "Cu": -0.51, "Ga": -0.22}, "mean_basin_volumes_Å3": {"La": 23.8, "Ni": 16.6, "Cu": 16.8, "Ga": 18.5}}, "ground_state": {"method": "r²SCAN", "program": "our DFT code", "energy_above_hull_meV_per_atom": 42, "magnetic_order": "none"}, "run_times": {"this_property": ["Our DFT code, r²SCAN single point with Bader charges (4 atoms, 3,125 k-points): 46 s on 4 vCPUs (AMD EPYC)."]}}